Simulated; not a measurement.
{"formula": "CaAu2F8", "space_group": "I422", "property": "Pockels effect", "method": {"name": "r²SCAN perturbation theory for χ⁽²⁾, the Raman tensors, the Born charges and the vibrations at Γ, in a clamped cell at 0 K and at low optical frequency", "program": "The DFT code, with our own scripts for combining those by Veithen, Gonze and Ghosez's formula", "known_error": "In our tests on ten bulk crystals with gaps over 1.5 eV in r²SCAN, a main entry was typically 16% from the measured one and 0.6 to 1.3 times it, but three or four times off against films of AlN and GaN, and other entries were rougher."}, "notes": ["r is in Voigt's notation, with x, y and z along a, b and c. Symmetry gives the entries that aren't listed, and all change sign in the inverted crystal.", "Each largest value is over all polarisations of the light and directions of the field. The field's sense, which isn't given, is the one that makes r positive, and its parts' signs follow that.", "A field E changes the refractive index n by −n³rE/2.", "The values leave out spin–orbit coupling.", "The remaining notes are on the crystal's structure and ground state.", "In our tests on compounds of Rh, Ir, Pd, Pt or Au with oxygen or a halogen, the gap in r²SCAN was typically 30 to 50% narrower than HSE06's, which may itself be too wide."], "caution": "The crystal's structure or ground state is in some doubt; see the notes after the results.", "values": {"largest_r_pm_per_V": 0.73, "largest_n3r_pm_per_V": 3.02, "largest_n3r_over_the_permittivity_along_the_field_pm_per_V": 0.68, "of_the_largest_r": {"light_polarised": "at θ = 45° from z, at any φ", "field": "at θ = 90° from z and at the light's φ plus 90°", "electrons_part_pm_per_V": 0.0, "ions_part_pm_per_V": 0.73, "clamped_permittivity_along_the_field": 4.44, "vibrations_that_give_most": [{"frequency_cm-1": 188, "part_pm_per_V": 0.64, "kinetic_energy": "61% on Ca, 25% on F and 15% on Au"}, {"frequency_cm-1": 163, "part_pm_per_V": 0.23, "kinetic_energy": "88% on F"}, {"frequency_cm-1": 284, "part_pm_per_V": 0.2, "kinetic_energy": "74% on F and 21% on Ca"}]}, "r_pm_per_V": {"r41": -0.73}, "electrons_parts_pm_per_V": {"r41": 0.0}, "ions_parts_pm_per_V": {"r41": -0.73}, "refractive_indices_for_light_polarised": {"across c": 1.577, "along c": 1.633}}, "structure": {"cell": {"a": 5.62, "c": 10.505}, "sites": [["Ca", "2a", 0, 0, 0], ["Au", "4d", 0, 0.5, 0.25], ["F", "16k", 0.1642, 0.3173, 0.8793]], "relaxed_in": "r²SCAN", "starting_structure": "a calculated one, made by putting other elements into a structure from the Materials Project or the Crystallography Open Database and relaxing it with the learned potential PET-OMat"}, "ground_state": {"method": "r²SCAN", "program": "dft", "energy_above_hull_meV_per_atom": 15, "magnetic_order": "none"}, "notes_on_the_results": {"notes": ["The electrons' response keeps r²SCAN's own gap, which is about 2.5 eV on its k-mesh, though a mesh can miss the band edges. The cell is clamped, as above its acoustic resonances, so the part that a piezoelectric strain adds is left out.", "The product n³r is largest for about the same light and field as r.", "The ratio of n³r to the clamped permittivity along the field is largest for about the same light and field as r.", "The remaining notes are on the crystal's structure and ground state.", "The crystal lies 15 meV per atom above another structure of this formula, one built by analogy with a form of CdAu₂F₈, in space group P4/mcc."]}, "run_times": {"this_property": ["r²SCAN DFPT Raman tensors and χ⁽²⁾ with their ground state (11 atoms, 4×4×4 k-mesh, further k-points of its own for the field's response): 42 s on 16 vCPUs (AMD EPYC).", "r²SCAN DFPT Γ-point phonons, permittivity and Born charges with their ground state (11 atoms, 5×5×5 k-mesh, further k-points of its own for the field's response): 25 s on 16 vCPUs (AMD EPYC).", "Together these used 18 vCPU-minutes."]}}